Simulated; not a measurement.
{"formula": "C40H26Br2", "space_group": "C2", "property": "effective masses", "method": {"name": "r²SCAN+rVV10 without spin–orbit coupling or phonons, as the bare bands' conductivity masses, averaged over each edge's carriers at 300 K", "program": "The DFT code and BoltzTraP2 26.3.1"}, "notes": ["A carrier's mass is the harmonic mean over directions.", "The distance to the next band is the least at one k-point, among the states within 0.1 eV of the edge.", "Values are capped at 50 mₑ. A heavier mass is only rough, and the interpolation's noise can make it far too light.", "Coordinates of k are in the reciprocal axes of the conventional cell.", "The remaining notes are on the crystal's structure and ground state.", "In a crystal of molecules, the gap in r²SCAN+rVV10 was typically 35 to 45% narrower than by G₀W₀ in our tests."], "structure": {"cell": {"a": 25.576, "b": 5.44, "c": 10.976, "beta": 110.98}, "sites": [["C", "4c", 0.021, -0.0004, 0.2383], ["C", "4c", 0.0268, 0.7795, 0.0429], ["C", "4c", 0.0351, 0.0241, 0.3721], ["C", "4c", 0.0408, 0.8018, 0.1859], ["C", "4c", 0.0692, 0.8495, 0.4564], ["C", "4c", 0.0758, 0.6303, 0.2714], ["C", "4c", 0.075, 0.7822, 0.9982], ["C", "4c", 0.08, 0.6132, 0.9066], ["C", "4c", 0.0894, 0.6526, 0.4053], ["C", "4c", 0.1151, 0.9693, 0.044], ["C", "4c", 0.123, 0.6391, 0.859], ["C", "4c", 0.1376, 0.4827, 0.7625], ["C", "4c", 0.1574, 1, 0.9943], ["C", "4c", 0.1608, 0.8364, 0.9], ["C", "4c", 0.188, 0.6126, 0.7528], ["C", "4c", 0.2001, 0.8242, 0.8317], ["C", "4c", 0.2212, 0.5486, 0.6821], ["C", "4c", 0.2235, 0.4202, 0.2389], ["C", "4c", 0.2346, 0.2035, 0.311], ["C", "4c", 0.2437, 0.9802, 0.8343], ["H", "4c", 0.0056, 0.1348, 0.8276], ["H", "4c", 0.0199, 0.1813, 0.4104], ["H", "4c", 0.0497, 0.4661, 0.8728], ["H", "4c", 0.0801, 0.8686, 0.5611], ["H", "4c", 0.092, 0.4763, 0.2329], ["H", "4c", 0.1032, 0.4731, 0.6679], ["H", "4c", 0.1166, 0.5167, 0.4693], ["H", "4c", 0.1116, 0.0962, 0.1169], ["H", "4c", 0.1468, 0.2924, 0.7958], ["H", "4c", 0.187, 0.1498, 0.0284], ["H", "4c", 0.1893, 0.5392, 0.238], ["H", "4c", 0.2138, 0.3827, 0.6239], ["H", "4c", 0.2471, 0.6462, 0.1071], ["Br", "4c", 0.1863, 0.1026, 0.3991]], "relaxed_in": "r²SCAN+rVV10", "starting_structure": "a measured one from the Crystallography Open Database"}, "values": {"electron_mass_mₑ": 5.3, "electron_masses_by_direction_mₑ": {"along b": 2.2, "along a": 8.8, "normal to the ab plane": "over 50"}, "electron_density_of_states_mass_mₑ": 6.4, "effective_density_of_conduction_states_at_300_K_per_cm3": 4.1e+20, "conduction_bottom_at": "near k = (0, 0.47, 0.5)", "distance_to_the_next_conduction_band_eV": 0.42, "hole_mass_mₑ": 3.1, "hole_masses_by_direction_mₑ": {"at 7° from a": 1.3, "along b": 10, "at 7° from the normal to the ab plane": 16}, "hole_density_of_states_mass_mₑ": 3.5, "effective_density_of_valence_states_at_300_K_per_cm3": 1.7e+20, "valence_top_at": "Γ", "distance_to_the_next_valence_band_eV": 0.52}, "ground_state": {"method": "r²SCAN+rVV10", "program": "dft", "energy_above_hull_meV_per_atom": 168, "magnetic_order": "none"}, "notes_on_the_results": {"notes": ["Electrons, whose edge lies at a point near k = (0, 0.47, 0.5): 2.23 mₑ along b, 8.79 along a and 150 normal to the ab plane, with a harmonic mean of 5.28. Their density-of-states mass, with all bands and valleys, is 6.39 mₑ. At the edge's own wavevector, the next band lies 0.53 eV higher. Among the states within 0.1 eV of the edge, that vertical distance falls to about 0.42 eV."], "on_the_method": {"known_error": "We have no test on crystals of molecules or on bands as narrow as its electrons' and holes', whose masses depend strongly on the functional, and whose real carriers often hop as small polarons."}}, "run_times": {"this_property": ["r²SCAN+rVV10 single point with band energies, 6 runs (68 atoms, 15 k-points): from 22 s (bands at 1 k-point) to 3.3 min (bands at 320 k-points) on 16 vCPUs, summing to 9.2 min.", "BoltzTraP2, band interpolation and Boltzmann transport (68 atoms, 3 bands, 380 irreducible k-points): 2 s on 4 vCPUs (Intel Xeon).", "Together these used 2.5 vCPU-hours."]}}